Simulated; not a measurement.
{"material": "amorphous C₇₃H₂₇ at 2.521 g/cm³", "family": "covalent amorphous films", "design": {"base": "C", "second": "H", "second_percent": 27, "third": null, "third_percent": 0, "fourth": null, "fourth_percent": 0, "packing": 88}, "nominal_atomic_percent": {"C": 73.0, "H": 27.0}, "method": "One cell of this glass, which learned potentials quenched from the melt and DFT then relaxed. One cell's values scatter about the glass's. Springs hindered gas molecules from forming while it was hot, and where there is Si they also hinder any O from bonding to C or H. The density is an input. So fast a quench leaves far more dangling bonds than a real film has, and the composition may really crystallise or unmix. VASP then calculated the cells in r²SCAN+rVV10 at one k-point, without spin. A learned potential proposes how the ions follow a strain or a field, and directions in which it slides are pinned. That can leave one cell's modulus a fifth too high. The moduli are Voigt's averages, an upper bound. Neighbours are counted within 0.4 Å of the sum of their covalent radii but not across four-membered rings, and their means are over the atoms other than hydrogen. The mean bond length averages each kind of bond's median, and leaves out bonds to hydrogen. The formation energy is from the elements' crystals and molecules, with no correction. The electrons' responses are plain r²SCAN's. The spectrum is of independent electrons on a finer mesh, with the empty bands raised by HSE06's shift. The index is at 633 nm, from ε∞ in a finite field, with that spectrum's dispersion.", "check_against_measurements": {"summary": "Against measurements on deposited films, at their measured densities, this method's mean error, and its root-mean-square error in a change, were: Young's modulus 15% high and 31% (9 cases, and 4 with no value); index 31% high and 76% (10 cases, and 7 with no value); dielectric constant κ 4% low and 23% (13 cases, and 1 with no value). Over amorphous materials of all sorts, they were 1% high and 2% for 50 bond lengths, and 1% high and 13% for 53 coordination numbers. The index did no better than predicting no change. No formation energy or thermal conductivity was compared.", "properties": {"Young's modulus": {"bar": "missed, with an error in a change of 31%, against a bar of 22% and 143% for predicting no change", "least_change_taken_as_resolved": "37%"}, "dielectric constant κ": {"bar": "missed, with an error in a change of 23%, against a bar of 15% and 40% for predicting no change", "least_change_taken_as_resolved": "27%"}, "mean bond length": {"bar": "missed, with an error in a change of 2.7% among films, against a bar of 2% and 22% for predicting no change", "least_change_taken_as_resolved": "4%"}, "mean coordination number": {"bar": "missed, with an error in a change of 13% (15% among films), against a bar of 10% and 69% for predicting no change", "least_change_taken_as_resolved": "17%"}}, "failed": {"refractive index": "an error in a change of 76%, against a bar of 3.5% and 18% for predicting no change"}}, "atoms_in_the_cell": {"C": 92, "H": 34}, "density_g_per_cm3": 2.521, "youngs_modulus_gpa": 397.603, "mean_coordination": 3.522, "mean_bond_length_angstrom": 1.49, "formation_energy_ev_per_atom": 0.361, "pressure_gpa": 15.436, "bulk_modulus_gpa": 249.401, "shear_modulus_gpa": 161.065, "hse06_gap_between_levels_at_gamma_ev": 0.653, "failures": ["It gave no response to a field. Its gap in r²SCAN is under 0.25 eV, which is too narrow for a finite field."], "structure_from_the_learned_potential": {"cubic_cell_side_angstrom": 9.087, "positions_angstrom": {"C": [[5.624, 6.342, 1.367], [0.492, 4.628, 8.724], [6.429, 7.093, 3.643], [2.369, 1.992, 6.392], [4.941, 2.69, 5.141], [4.112, 5.845, 7.197], [3.335, 0.772, 0.91], [5.007, 7.647, 1.115], [4.029, 8.137, 7.92], [2.497, 2.463, 4.97], [5.501, 5.302, 0.318], [7.864, 6.928, 3.361], [0.876, 4.041, 0.788], [1.043, 2.595, 6.835], [2.664, 1.686, 0.143], [1.689, 1.665, 3.926], [6.907, 6.014, 0.646], [7.237, 0.485, 5.124], [7.695, 4.543, 7.062], [5.426, 5.602, 7.866], [3.496, 2.754, 8.615], [8.188, 2.549, 8.428], [9.07, 3.083, 2.807], [7.224, 1.569, 2.944], [8.251, 4.133, 8.314], [6.819, 0.527, 3.792], [1.962, 8.584, 5.621], [3.478, 6.665, 4.178], [5.02, 2.868, 8.923], [0.599, 8.707, 5.072], [8.567, 7.369, 8.523], [6.246, 4.453, 2.76], [1.508, 6.735, 2.9], [6.442, 0.445, 0.982], [5.836, 6.953, 5.063], [5.779, 8.672, 1.817], [4.611, 8.764, 3.959], [7.159, 4.014, 3.815], [7.892, 4.821, 4.649], [8.571, 5.91, 3.98], [6.133, 6.965, 7.76], [8.004, 2.409, 0.805], [3.509, 7.488, 1.578], [1.3, 5.431, 7.758], [2.218, 3.998, 1.293], [2.035, 6.662, 8.121], [3.848, 2.822, 4.39], [3.884, 0.11, 7.109], [5.745, 5.928, 2.8], [0.747, 7.622, 2.164], [1.294, 3.071, 3.375], [8.664, 0.681, 5.392], [8.826, 8.816, 8.657], [7.03, 2.144, 7.517], [8.476, 7.706, 2.413], [5.08, 0.862, 6.753], [3.315, 4.105, 0.319], [0.5, 3.475, 5.884], [1.361, 8.599, 1.355], [0.519, 2.195, 8.036], [3.45, 2.733, 7.111], [7.262, 6.787, 8.628], [4.936, 3.767, 2.288], [4.446, 7.545, 4.802], [6.361, 0.04, 6.252], [3.837, 3.337, 3.021], [6.458, 7.589, 6.33], [7.876, 2.695, 3.606], [1.478, 3.651, 4.793], [6.432, 0.768, 7.568], [7.22, 1.523, 1.53], [5.933, 8.56, 3.24], [5.796, 3.057, 7.588], [5.276, 7.999, 8.665], [2.735, 8.719, 1.372], [4.831, 2.353, 6.571], [3.828, 5.285, 6.034], [6.206, 4.497, 7.114], [1.781, 5.062, 4.579], [0.893, 5.855, 3.786], [0.505, 0.786, 4.194], [8.419, 4.274, 5.909], [6.178, 0.082, 8.761], [2.922, 5.705, 4.988], [3.292, 6.886, 7.781], [0.672, 0.29, 0.392], [8.965, 3.21, 1.475], [2.996, 6.661, 2.776], [1.315, 1.468, 8.955], [2.499, 0.478, 6.633], [2.464, 3.488, 2.511], [4.793, 4.058, 0.801]], "H": [[8.912, 7.172, 7.508], [3.139, 5.619, 2.474], [1.557, 7.497, 8.577], [0.187, 7.784, 4.73], [3.12, 6.84, 0.795], [4.368, 0.931, 1.118], [4.781, 5.814, 3.277], [5.787, 5.894, 5.226], [1.882, 0.267, 7.499], [7.378, 2.279, 6.497], [5.922, 2.815, 4.716], [0.628, 5.714, 6.949], [7.53, 7.4, 6.227], [8.92, 1.249, 6.256], [7.532, 4.392, 9.065], [2.316, 1.145, 3.207], [2.568, 8.609, 4.729], [5.436, 2.037, 0.362], [0.087, 6.815, 0.138], [3.189, 4.93, 8.74], [1.981, 4.752, 7.267], [4.063, 7.8, 5.775], [8.585, 0.284, 7.773], [7.921, 8.428, 1.858], [9.073, 0.625, 3.267], [3.796, 8.897, 3.262], [8.183, 2.414, 4.594], [6.868, 4.29, 1.881], [2.071, 7.597, 6.036], [3.307, 3.754, 6.8], [4.647, 0.586, 4.53], [4.503, 4.561, 5.634], [7.703, 5.659, 1.283], [5.944, 4.542, 6.073]]}}, "structure_relaxed_by_dft": {"cubic_cell_side_angstrom": 9.087, "positions_angstrom": {"C": [[5.744, 6.369, 1.28], [0.534, 4.634, 8.745], [6.411, 7.139, 3.606], [2.35, 1.988, 6.433], [4.923, 2.707, 5.191], [4.09, 5.855, 7.193], [3.244, 0.756, 0.926], [5.082, 7.652, 1.052], [4.165, 8.156, 7.93], [2.466, 2.479, 5.012], [5.525, 5.267, 0.31], [7.848, 6.966, 3.363], [0.9, 4.06, 0.82], [1.014, 2.587, 6.89], [2.559, 1.659, 0.174], [1.684, 1.682, 3.945], [6.95, 5.898, 0.518], [7.231, 0.496, 5.109], [7.648, 4.829, 7.287], [5.366, 5.572, 7.857], [3.447, 2.737, 8.654], [8.164, 2.596, 8.428], [9.07, 3.129, 2.833], [7.23, 1.618, 2.984], [8.276, 4.13, 8.382], [6.794, 0.567, 3.79], [1.973, 8.582, 5.638], [3.479, 6.631, 4.134], [4.991, 2.826, 8.969], [0.606, 8.72, 5.081], [8.559, 7.304, 8.323], [6.265, 4.493, 2.801], [1.482, 6.683, 2.843], [6.462, 0.503, 1.016], [5.806, 6.957, 5.009], [5.78, 8.725, 1.777], [4.559, 8.781, 3.945], [7.166, 4.071, 3.893], [7.895, 4.895, 4.741], [8.549, 5.958, 4.009], [6.144, 6.889, 7.683], [7.988, 2.459, 0.828], [3.518, 7.475, 1.53], [1.356, 5.443, 7.782], [2.227, 3.997, 1.335], [2.097, 6.672, 8.157], [3.827, 2.827, 4.433], [3.93, 0.118, 7.145], [5.792, 5.976, 2.729], [0.706, 7.512, 2.068], [1.286, 3.074, 3.4], [8.663, 0.717, 5.357], [8.317, 8.771, 8.645], [7.021, 2.189, 7.502], [8.456, 7.668, 2.369], [5.123, 0.882, 6.822], [3.313, 4.103, 0.355], [0.427, 3.527, 5.96], [1.278, 8.52, 1.235], [0.454, 2.154, 8.033], [3.427, 2.729, 7.148], [7.408, 6.378, 8.24], [4.945, 3.777, 2.339], [4.424, 7.54, 4.766], [6.395, 0.037, 6.237], [3.843, 3.321, 3.059], [6.441, 7.574, 6.27], [7.888, 2.746, 3.656], [1.432, 3.66, 4.842], [6.451, 0.796, 7.533], [7.224, 1.574, 1.578], [5.888, 8.614, 3.223], [5.775, 3.061, 7.62], [5.491, 7.947, 8.617], [2.672, 8.675, 1.323], [4.818, 2.365, 6.616], [3.799, 5.288, 6.035], [6.162, 4.478, 7.179], [1.754, 5.052, 4.59], [0.864, 5.857, 3.793], [0.51, 0.788, 4.185], [8.438, 4.414, 6.019], [6.624, 9.079, 8.746], [2.942, 5.67, 4.939], [3.351, 6.928, 7.804], [0.497, 0.238, 0.391], [8.958, 3.254, 1.495], [2.981, 6.634, 2.73], [1.196, 1.356, 8.957], [2.517, 0.465, 6.663], [2.468, 3.48, 2.546], [4.796, 4.041, 0.83]], "H": [[0.016, 7.305, 7.384], [3.153, 5.6, 2.418], [1.597, 7.459, 8.673], [0.195, 7.801, 4.724], [3.171, 6.807, 0.75], [4.285, 0.908, 1.11], [4.784, 5.903, 3.101], [5.748, 5.893, 5.177], [1.92, 0.234, 7.532], [7.371, 2.382, 6.486], [5.904, 2.838, 4.76], [0.711, 5.724, 6.95], [7.516, 7.392, 6.14], [8.918, 1.307, 6.205], [7.638, 4.334, 0.123], [2.327, 1.171, 3.225], [2.571, 8.608, 4.739], [5.399, 1.963, 0.379], [0.091, 6.872, 0.006], [3.165, 4.938, 8.791], [2.033, 4.755, 7.291], [4.028, 7.764, 5.742], [8.506, 0.195, 7.705], [7.93, 8.446, 1.861], [0.034, 0.607, 3.234], [3.743, 8.916, 3.247], [8.227, 2.467, 4.632], [6.902, 4.282, 1.939], [2.079, 7.588, 6.053], [3.293, 3.753, 6.84], [4.578, 0.586, 4.554], [4.464, 4.519, 5.695], [7.737, 5.558, 1.174], [5.987, 4.506, 6.111]]}}, "run_times": ["melt and quenches on learned NEPs in LAMMPS, and an anneal on PET-MAD-S 1.6, 6 runs (125 to 126 atoms): 5,678 to 8,336 s each on 4 vCPUs (AMD EPYC).", "r²SCAN+rVV10 relaxation in VASP, 5 runs (125 to 126 atoms): 328 to 1,178 s each on 16 vCPUs (AMD EPYC, Intel Xeon).", "a step, with no result, 3 runs: 57 to 75 s each on 16 vCPUs (AMD EPYC).", "r²SCAN+rVV10 elastic constants in VASP, with no result: 549 s on 16 vCPUs (AMD EPYC).", "HSE06 levels in VASP, 3 runs (125 to 126 atoms): 82 to 449 s each on 16 vCPUs (AMD EPYC).", "r²SCAN optical spectrum in VASP, 3 runs (125 to 126 atoms): 252 to 403 s each on 16 vCPUs (AMD EPYC, Intel Xeon).", "r²SCAN+rVV10 elastic constants in VASP, 4 runs (126 atoms): 760 to 1,132 s each on 16 vCPUs (AMD EPYC)."]}